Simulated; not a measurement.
{"formula": "Y6C2O2N", "space_group": "C2/m", "property": "plasma frequency and Fermi velocity", "method": {"name": "r²SCAN", "program": "The DFT code and BoltzTraP2 26.3.1", "known_error": "In our tests on 28 metals, its plasma frequencies missed the measured ones by 13% in the median and were mostly too high, most of all in the magnets Fe and FeSn, at 1.7 and 2.6 times the measured."}, "notes": ["BoltzTraP2 interpolated the bands from 336 irreducible k-points. The sums over the Fermi surface are at 300 K, without spin–orbit coupling. The plasma frequency is Drude's, unscreened. All electrons are taken to have one mean free path λ, which isn't calculated. Correlations that make electrons heavier are left out."], "structure": {"cell": {"a": 6.112, "b": 10.55, "c": 6.065, "beta": 109.75}, "sites": [["Y", "4i", 0.2416, 0, 0.7675], ["Y", "8j", 0.2427, 0.1716, 0.242], ["C", "4g", 0, 0.3325, 0], ["O", "4h", 0, 0.1674, 0.5], ["N", "2a", 0, 0, 0]], "relaxed_in": "r²SCAN", "starting_structure": "a calculated one from the Alexandria database"}, "values": {"plasma_frequency_eV": 2.76, "rms_fermi_velocity_1e5_m_per_s": 4.8, "resistivity_times_mean_free_path_1e-16_ohm_m2": 32.2, "lowest_plasma_frequency_eV": 2.54, "highest_plasma_frequency_eV": 2.98, "resistivity_times_mean_free_path_along_best_axis_1e-16_ohm_m2": 27.5, "resistivity_times_mean_free_path_along_worst_axis_1e-16_ohm_m2": 38.2}, "ground_state": {"method": "r²SCAN", "program": "dft", "energy_above_hull_meV_per_atom": 15, "magnetic_order": "none"}, "notes_on_the_results": {"notes": ["The plasma frequency is 2.98 eV at 7° from the normal to the bc plane, 2.76 along b and 2.54 at 7° from c, with a root mean square of 2.76. On their own k-mesh, these sums have 0.21 states per eV and atom at the Fermi level.", "The resistivity times λ is 27.5 × 10⁻¹⁶ Ω m² at 14° from the normal to the bc plane, 32.7 along b and 38.2 at 14° from c, with a harmonic mean of 32.2."]}, "run_times": {"this_property": ["r²SCAN single point with band energies, 3 runs (11 atoms, 294 k-points): from 9 s (bands at 150 k-points) to 18 s (bands at 320 k-points) on 16 vCPUs (AMD EPYC), summing to 38 s.", "BoltzTraP2, band interpolation and Boltzmann transport, 2 runs (11 atoms, 4 bands): 3 s (150 irreducible k-points) and 3 s (336 irreducible k-points) on 4 vCPUs (AMD EPYC).", "Together these used 11 vCPU-minutes."]}}